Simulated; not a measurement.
{"formula": "SrCa3Ge2", "space_group": "Pmc2_1", "property": "relaxed structure and formation energy", "method": {"name": "r²SCAN", "program": "dft", "known_error": "On alloys and other crystals with few anions or none in our tests, it missed measured formation enthalpies by 0.05 eV per atom and volumes by 1.5% on average. Its competing phases and elements may have used one too. Put on one zero, their energies agreed within 0.13 meV per atom in nine of ten, but about one magnetic run in fifty ended in another state."}, "notes": ["A learned potential took the relaxation's first steps, and DFT finished it. No distortion of lower symmetry was looked for, except any that an order of spins or orbitals brings, so the crystal may be unstable against one.", "The hull is built from a list of measured and predicted phases of these elements, in the same method. Most of those were relaxed by a learned potential and then loosely by DFT, which in a few left the potential's cell as it was.", "A label such as Ca1 counts that element's sites, in the structure's order.", "The formation energy is relative to fcc Sr (ferromagnetic in r²SCAN, unlike the real metal; the moments lower it by about 8 meV per atom), fcc Ca and diamond Ge.", "Our list of phases has no other structure of this formula, so none was compared."], "caution": "Some of these results are doubtful; see the notes after them.", "values": {"formation_energy_eV_per_atom": -0.72, "energy_above_hull_meV_per_atom": 6, "cohesive_energy_eV_per_atom": 3.35, "band_gap_eV": 0.7, "gap_is_direct": true, "least_direct_gap_eV": 0.7, "density_g_per_cm3": 3.35, "volume_Å3_per_atom": 29.19, "magnetic_order": "none", "dimensions_of_bonding": 3, "is_polar": true, "nearest_neighbours_Å": {"Ca–Ge": 2.98, "Sr–Ge": 3.23}, "neighbours": {"Sr": "5 Ge (1 at 3.23, 2 at 3.37 and 2 at 3.60 Å) and 6 Ca at 3.59 to 3.77 Å", "Ca1": "4 Ge (1 at 2.98, 2 at 3.03 and 1 at 3.07 Å), 6 Ca (2 at 3.57, 2 at 3.66 and 2 at 3.67 Å) and 2 Sr at 3.74 and 3.77 Å", "Ca2": "4 Ge (2 at 3.00, 1 at 3.09 and 1 at 3.10 Å), 4 Sr (2 at 3.59 and 2 at 3.72 Å) and 4 Ca (2 at 3.67, 1 at 3.70 and 1 at 3.71 Å)", "Ca3": "5 Ge (1 at 3.13, 2 at 3.40 and 2 at 3.56 Å) and 6 Ca at 3.57 to 3.71 Å", "Ge1": "8 Ca at 2.98 to 3.56 Å and 1 Sr at 3.23 Å", "Ge2": "5 Ca at 3.03 to 3.13 Å and 4 Sr (2 at 3.37 and 2 at 3.60 Å)"}, "lowest_mixture_of_other_formulas": [{"formula": "Ca2Ge", "space_group": "Pnma", "share_of_atoms": 0.5, "formation_energy_eV_per_atom": -0.723, "structure_is_from": "the Materials Project"}, {"formula": "SrCaGe", "space_group": "Pnma", "share_of_atoms": 0.5, "formation_energy_eV_per_atom": -0.728, "structure_is_from": "the Materials Project"}], "energy_above_that_mixture_meV_per_atom": 6}, "structure": {"cell": {"a": 4.894, "b": 9.051, "c": 7.909}, "sites": [["Sr", "2a", 0, 0.071, 0], ["Ca", "2a", 0, 0.33, 0.3693], ["Ca", "2b", 0.5, 0.1798, 0.6684], ["Ca", "2b", 0.5, 0.4262, 0.0429], ["Ge", "2a", 0, 0.3563, 0.7557], ["Ge", "2b", 0.5, 0.1489, 0.2795]], "relaxed_in": "r²SCAN", "before_relaxation": {"source": "a calculated one from the Alexandria database", "space_group": "Pmc2_1", "cell": {"a": 4.916, "b": 9.131, "c": 7.918}, "sites": [["Sr", "2a", 0, 0.0705, 0], ["Ca", "2a", 0, 0.3289, 0.3687], ["Ca", "2b", 0.5, 0.1813, 0.6696], ["Ca", "2b", 0.5, 0.4264, 0.0425], ["Ge", "2a", 0, 0.3576, 0.7577], ["Ge", "2b", 0.5, 0.1474, 0.2786]]}}, "notes_on_the_results": {"notes": ["With a gap as narrow as this crystal's, r²SCAN can put the wrong valley lowest, as it does in Ge.", "The relaxed crystal is itself among the listed phases, one from Alexandria.", "No moments survive from a start with parallel spins.", "The band gap is direct, at Γ.", "At its size, the gap in r²SCAN is typically 20 to 40% too narrow, by our tests, and can be under half the real one."]}, "run_times": {"relaxation_and_ground_state": ["The learned potential PET-MAD, first guess at the structure, which DFT may not use (12 atoms): 16 s on 4 vCPUs (AMD EPYC).", "r²SCAN single point, 2 runs (12 atoms): 32 s (108 k-points) and 44 s (45 k-points, spin-polarised) on 4 vCPUs (AMD EPYC).", "r²SCAN relaxation (12 atoms, 48 k-points, 4 steps): 37 s on 4 vCPUs (AMD EPYC).", "r²SCAN single point with band energies (12 atoms, 72 k-points, bands at 87 k-points): 27 s on 16 vCPUs (AMD EPYC).", "r²SCAN single point with band energies (12 atoms, 72 k-points, bands at 4 k-points): 29 s on 4 vCPUs (AMD EPYC).", "Together these used 18 vCPU-minutes."]}}